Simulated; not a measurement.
{"formula": "MgMnPdPt", "space_group": "I-4m2", "property": "magnetocrystalline anisotropy and orbital moments", "method": {"name": "r²SCAN with spin–orbit coupling, in the projected form, by second variation, summed by tetrahedra", "program": "dft", "known_error": "On 20 ferromagnetic metals in our tests, given their measured structures and orders, it had the measured easy direction for 16 and the anisotropy constant within a factor of two for 10, but another order can reverse its sign. r²SCAN has no unique form for spins that can tilt. On 60 random magnets with small cells, in the DFT code but with smearing, older PAW data and coarser k-meshes, the spin–orbit part in its multicollinear form, which we trust less, differed from the projected form's by a median of 21%, and had the other sign for 6. In the projected form, second variation came within 10% of self-consistent runs for 56 of the 58 of those that had both."}, "notes": ["With so heavy an element, second variation can be a third off a self-consistent result.", "The remaining notes are on the crystal's structure and ground state.", "r²SCAN can give a metal moments that are too large, or that the real one lacks, and can choose the wrong order."], "caution": "The crystal's structure or ground state is in some doubt; see the notes after the results.", "values": {"anisotropy_constant_MJ_per_m3": 0.7, "anisotropy_energy_meV_per_magnetic_atom": 0.27, "easy_axis": "c", "direction_is_clear_of_the_k_point_error": true, "orbital_moments_μB": {"spins along c": {"Mn": 0.019}, "spins along a": {"Mn": 0.016}}}, "structure": {"cell": {"a": 4.19, "c": 6.917}, "sites": [["Mg", "2a", 0, 0, 0], ["Mn", "2b", 0, 0, 0.5], ["Pd", "2c", 0, 0.5, 0.25], ["Pt", "2d", 0, 0.5, 0.75]], "relaxed_in": "r²SCAN", "starting_structure": "a calculated one from the Open Quantum Materials Database"}, "ground_state": {"method": "r²SCAN", "program": "dft", "energy_above_hull_meV_per_atom": 24, "magnetic_order": "antiferromagnetic"}, "notes_on_the_results": {"notes": ["In the calculated order, spins are parallel out to 4.19 Å, and opposed in all of the Mn–Mn pairs at 4.55 Å and in none at 5.93 Å. The real crystal's pattern can be another.", "Spin–orbit coupling is added to the collinear state by second variation. In r²SCAN the spin moments within atomic spheres are Mn ±4.14 μB.", "The easy axis is c. Spins at right angles to it, along a, cost 0.266 meV per magnetic atom more, so K = 0.70 MJ/m³, to within about 0.04 from the k-points and how they are summed.", "In meV per magnetic atom, the energy along a less that along c is made of +0.345 from spin–orbit coupling in second variation with smearing, −0.016 from removing the smearing and −0.063 from the dipolar fields between the atoms (without a sample's shape). Half the change in each element's spin–orbit energy is Mg −0.002, Mn −0.095, Pd −0.049, Pt +0.547. That splits what two elements cause together equally between them, and would add up to the first part if second order were exact.", "Orbital moments are means over a site's atoms, projected on orthogonalised (Löwdin) atomic orbitals, in second variation, and positive where parallel to the atom's spin.", "The dipolar part is summed over the spin density of the run without spin–orbit coupling. It leaves out each atom's field on itself, taking an atom to be all the points that lie nearest to it. With touching spheres as the atoms, it would be −0.064 meV per magnetic atom, in place of −0.063.", "In its projected form, r²SCAN sees the spin density only along the direction that is being tested, so a tilt of the spins away from that direction has no exchange field.", "The finest k-mesh has 11,664 points. The directions' energies are summed on it by tetrahedra, which have no smearing but converge more slowly with the k-mesh. The density, the spin and orbital moments and the elements' shares have a Gaussian smearing of 0.1 eV. The PAW data and the cutoff, of 627 eV, are the defaults of the DFT code.", "The anisotropy is for 0 K, and includes the dipolar energy. We haven't tested the orbital moments against measurements. The anisotropy belongs to the distorted crystal, and can be quite different in space group F-43m, with which the relaxation began.", "The remaining notes are on the crystal's structure and ground state.", "The crystal's relaxation began in space group F-43m with 4 atoms in the primitive cell, and didn't keep that symmetry.", "Against the structure on which the magnetic orders were first compared, the lowest one's relaxation strains the crystal by up to 10.2%."]}, "run_times": {"this_property": ["r²SCAN single point (8 atoms, 432 k-points, spin-polarised): 30 s on 4 vCPUs (Intel Xeon).", "NumPy and SciPy, dipolar sum over the spin density: 4 s on 4 vCPUs (Intel Xeon).", "r²SCAN single point with force-theorem magnetic anisotropy, continued from the converged state, 2 runs (8 atoms, 432 k-points, spin-polarised): 4.0 min (3,456-point k-mesh for the non-self-consistent bands) and 9.8 min (11,664-point k-mesh for the non-self-consistent bands) on 4 vCPUs (Intel Xeon).", "Together these used 57 vCPU-minutes."]}}